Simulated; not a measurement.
{"material": "amorphous SiO₂/largely crystalline HfO₂ with an oxide layer of 75% Mo and 25% Ta", "family": "dipole layers between amorphous silica and largely crystalline hafnia", "design": {"dopant": "Ta", "codopant": "Mo", "share": 75}, "added_cations_1e14_per_cm2": {"Mo": 5.44, "Ta": 1.81}, "method": "Learned potentials made this structure. NEP89 quenched the two films, and PET-MAD relaxed them, and then, with every mass set to 25 u, melted the middle of the stack at 5000 K, held it at 3200 K for 4.5 ps, cooled it to 1400 K in 9 ps and then to 100 K, and relaxed it. r²SCAN at 500 eV (PAW, Γ point, dipole correction) then relaxed it for up to 12 steps, towards 0.12 eV/Å. Atoms tagged 0 stayed where the potentials put them, and those tagged 2 moved as one body. The undoped stacks' and crystalline oxides' values were calculated beforehand in the DFT code, with the same PAW files. A threshold shift is the vacuum step of a blank, which is the same stack with a layer of HfO₂, less this stack's.", "check_against_measurements": "This method missed its check: for six elements, differences between mean shifts were 0.32 V off, where 0.25 was allowed and predicting no change gives 0.44. That supports a large change's direction, and not its size. The other quantities are unchecked. No measured shift was compared for Mo.", "limits": "There is no silicon channel, gate metal or fixed charge, and the layer was put at the interface by hand. The potentials have no explicit long-range electrostatics. PET-MAD's energies favour large dipoles more than r²SCAN's do, so it probably exaggerates differences between layers. The slab's free faces can set its gap. The melt's height is fixed by an assumed volume for each oxide, which the added thickness mostly repeats.", "note": "This is one small glass. Its step scatters from glass to glass by 0.6 to 1.2 V, depending on the layer, so only the mean of many is a prediction. A state's shares are as the DFT code divides it among the atoms, and another division would give other shares.", "zero_of_the_shifts": "The blank only adds HfO₂ to HfO₂, which should shift nothing, yet its vacuum step lies 0.26 ± 0.05 V from that of the stack with no layer, for an unknown cause. So the zero of these shifts is unsure by about that much, and those from the blank were mostly more negative than the measured ones.", "threshold_shift_of_all_cells_V": {"mean": -0.42, "standard_error": 0.08, "cells": 127, "mean_from_the_stack_with_no_layer": -0.156}, "r2SCAN": {"vacuum_step_hafnia_less_silica_eV": -2.186, "slab_gap_eV": 2.123, "highest_filled_state_shares": {"O": 0.96, "Si": 0.0, "Hf": 0.04, "Mo": 0.0, "Ta": 0.0}, "lowest_empty_state_shares": {"O": 0.37, "Si": 0.0, "Hf": 0.04, "Mo": 0.59, "Ta": 0.0}, "threshold_shift_V": 0.328, "largest_force_left_eV_per_angstrom": 0.1, "dopants": {"Mo": {"effective_coordination_number": 4.05, "oxygen_bond_angstrom": 1.798, "share_of_its_oxygens_on_Si": 0.0, "share_of_its_oxygens_on_Hf": 0.64}, "Ta": {"effective_coordination_number": 4.0, "oxygen_bond_angstrom": 1.865, "share_of_its_oxygens_on_Si": 0.22, "share_of_its_oxygens_on_Hf": 0.22}}, "Si_O_Si_bridges": 47, "oxygens_on_one_Si": 2, "O_O_bonds": 0}, "structure_from_the_learned_potentials": {"cell_angstrom": [10.5, 10.5, 31.0], "elements": "O O Si O Si O O O O O Si Si O O O O O O O Si O O Si O O O O O Si O O O O Si O Si O Si O O Si O O O Si O O O Si O Si Si Si Si Si O O O O O O O O O Si Si Si Si O Si O Si Hf O O O Hf Hf O O O O O O Hf Hf O O O O O O O O O O O O O O O Hf Hf O O Hf Hf O O Hf Hf O O O Hf O O Hf Hf Hf O Hf O O O O O Hf O O Hf Hf O Hf O O O O Hf Hf O O Hf Hf O O O O O Mo Mo O O O O O Mo O Ta O O Ta O O O O Mo O Mo O O O Mo O O", "tags": "0001001101111000001110110011010100000101011001001011111111001111100000001122122121212221211112212222221121111222212211221121211222112111121211121111111111111111111111111111111", "positions_angstrom": [[3.497, 2.172, 6.455], [4.709, 10.22, 8.782], [0.591, 2.062, 8.817], [7.488, 2.588, 9.486], [2.102, 1.363, 6.465], [1.678, 7.81, 5.358], [0.634, 2.108, 10.429], [3.276, 3.464, 11.243], [9.574, 1.588, 8.474], [8.582, 0.424, 10.655], [7.027, 4.056, 9.921], [9.55, 5.221, 11.556], [5.807, 3.98, 10.957], [1.025, 2.388, 5.8], [9.637, 4.157, 6.548], [4.038, 8.484, 6.01], [7.383, 0.137, 8.424], [5.687, 0.768, 6.615], [5.292, 9.791, 12.932], [4.398, 4.598, 11.413], [10.362, 5.995, 10.372], [10.448, 8.305, 9.09], [4.598, 1.001, 9.75], [8.226, 4.709, 10.761], [1.365, 6.654, 7.738], [8.922, 6.267, 8.169], [8.313, 7.683, 10.441], [2.338, 7.846, 10.006], [2.509, 8.99, 6.116], [8.756, 9.224, 12.627], [2.26, 10.498, 5.59], [3.254, 1.001, 10.659], [4.19, 7.248, 8.386], [8.236, 1.189, 9.292], [9.948, 6.637, 5.823], [6.011, 10.142, 7.757], [7.526, 5.428, 6.128], [3.853, 7.283, 9.965], [5.747, 3.474, 6.53], [4.464, 1.73, 12.93], [4.978, 2.168, 7.07], [6.415, 9.563, 20.527], [10.289, 3.906, 12.183], [4.911, 2.234, 8.713], [9.001, 5.64, 6.677], [6.705, 7.581, 12.599], [5.216, 6.1, 6.49], [1.629, 1.094, 8.014], [0.335, 2.374, 12.009], [0.963, 3.523, 8.177], [5.224, 8.242, 12.515], [9.48, 7.053, 9.481], [5.71, 0.759, 12.455], [3.171, 2.029, 11.945], [8.233, 7.739, 12.083], [4.773, 8.166, 10.949], [4.448, 5.045, 12.947], [3.942, 5.761, 10.42], [6.573, 4.87, 8.583], [2.074, 9.091, 7.668], [7.249, 0.971, 12.934], [5.791, 0.913, 10.84], [9.828, 1.296, 12.696], [1.763, 2.026, 12.733], [8.603, 0.328, 12.258], [6.244, 4.941, 6.976], [4.938, 7.596, 7.018], [1.471, 7.997, 8.663], [6.199, 8.6, 7.29], [1.042, 6.544, 6.139], [1.518, 5.007, 5.855], [0.704, 3.779, 6.575], [10.009, 6.513, 21.545], [1.102, 2.561, 18.05], [6.409, 6.409, 23.827], [9.909, 3.886, 23.637], [6.426, 0.994, 21.395], [8.158, 5.293, 24.119], [8.154, 9.172, 25.573], [7.694, 5.272, 15.112], [6.408, 3.884, 23.636], [8.176, 4.386, 17.658], [2.908, 6.408, 23.829], [5.999, 6.113, 17.132], [4.658, 5.294, 24.119], [1.157, 0.046, 24.105], [8.161, 6.734, 25.639], [1.269, 7.73, 21.241], [9.907, 1.165, 23.819], [8.247, 5.421, 21.746], [10.254, 5.357, 19.886], [3.03, 4.937, 19.96], [4.606, 5.443, 22.047], [4.656, 9.173, 25.577], [4.658, 6.733, 25.642], [10.126, 0.381, 19.922], [6.405, 9.137, 23.624], [4.656, 3.92, 25.588], [9.908, 6.411, 23.817], [4.656, 1.478, 25.634], [9.908, 9.14, 23.622], [6.409, 7.883, 25.21], [5.908, 4.015, 21.588], [4.772, 2.445, 21.672], [2.908, 9.134, 23.623], [8.33, 4.513, 19.685], [10.04, 1.609, 21.505], [1.433, 2.648, 21.161], [9.743, 2.899, 19.808], [1.157, 5.294, 24.118], [9.908, 7.881, 25.204], [1.159, 3.92, 25.59], [1.157, 1.477, 25.636], [1.213, 7.673, 18.408], [2.908, 7.883, 25.21], [2.907, 1.16, 23.818], [4.15, 7.6, 13.525], [2.915, 1.213, 21.421], [9.908, 2.627, 25.217], [6.407, 2.626, 25.216], [9.593, 0.439, 16.351], [7.781, 8.36, 19.356], [8.156, 3.919, 25.592], [5.654, 1.574, 16.537], [2.906, 3.884, 23.634], [1.109, 0.317, 21.984], [4.272, 10.12, 18.045], [4.656, 0.044, 24.104], [1.153, 6.732, 25.64], [6.407, 1.161, 23.821], [10.093, 1.353, 18.133], [1.234, 3.933, 19.543], [8.157, 1.478, 25.638], [2.856, 6.352, 21.431], [1.177, 5.374, 22.038], [8.291, 0.544, 21.99], [2.858, 9.822, 20.26], [1.156, 9.172, 25.576], [4.763, 5.83, 18.754], [8.157, 0.047, 24.104], [7.455, 2.846, 21.007], [3.523, 7.348, 19.658], [0.698, 9.046, 19.844], [2.908, 2.626, 25.214], [0.497, 8.378, 15.905], [4.317, 4.153, 17.508], [3.146, 1.601, 16.452], [2.493, 6.654, 15.803], [8.083, 6.514, 18.94], [2.938, 0.742, 18.005], [1.102, 6.578, 16.982], [5.852, 1.365, 19.432], [9.082, 6.425, 12.589], [9.955, 6.067, 16.616], [1.642, 5.106, 17.789], [3.233, 1.797, 19.417], [4.586, 8.816, 20.454], [5.608, 3.616, 15.088], [9.441, 9.065, 16.44], [7.092, 9.733, 17.8], [4.619, 0.034, 21.902], [3.151, 6.025, 13.994], [6.126, 4.796, 19.728], [4.403, 7.959, 21.906], [9.341, 8.249, 20.703], [1.744, 6.044, 13.002], [4.232, 3.266, 15.966], [1.335, 10.392, 18.087], [7.76, 5.889, 16.655], [8.05, 7.794, 16.174], [8.082, 1.826, 17.99], [3.016, 4.161, 15.044], [6.558, 0.935, 17.871], [9.538, 8.991, 18.315], [5.767, 7.648, 19.368]]}, "structure_after_r2SCAN": {"cell_angstrom": [10.5, 10.5, 31.0], "elements": "O O Si O Si O O O O O Si Si O O O O O O O Si O O Si O O O O O Si O O O O Si O Si O Si O O Si O O O Si O O O Si O Si Si Si Si Si O O O O O O O O O Si Si Si Si O Si O Si Hf O O O Hf Hf O O O O O O Hf Hf O O O O O O O O O O O O O O O Hf Hf O O Hf Hf O O Hf Hf O O O Hf O O Hf Hf Hf O Hf O O O O O Hf O O Hf Hf O Hf O O O O Hf Hf O O Hf Hf O O O O O Mo Mo O O O O O Mo O Ta O O Ta O O O O Mo O Mo O O O Mo O O", "tags": "0001001101111000001110110011010100000101011001001011111111001111100000001122122121212221211112212222221121111222212211221121211222112111121211121111111111111111111111111111111", "positions_angstrom": [[3.497, 2.172, 6.455], [4.709, 10.22, 8.782], [0.591, 2.062, 8.817], [7.509, 2.592, 9.495], [2.102, 1.363, 6.465], [1.678, 7.81, 5.358], [0.643, 2.117, 10.432], [3.256, 3.532, 11.338], [9.574, 1.588, 8.474], [8.581, 0.419, 10.655], [7.028, 4.053, 9.912], [9.537, 5.223, 11.554], [5.782, 3.913, 10.908], [1.025, 2.388, 5.8], [9.637, 4.157, 6.548], [4.038, 8.484, 6.01], [7.383, 0.137, 8.424], [5.687, 0.768, 6.615], [5.3, 9.816, 12.944], [4.439, 4.611, 11.412], [10.35, 5.985, 10.367], [10.448, 8.305, 9.09], [4.609, 1.006, 9.747], [8.185, 4.734, 10.793], [1.365, 6.654, 7.738], [8.922, 6.267, 8.169], [8.32, 7.692, 10.429], [2.34, 7.845, 10.008], [2.509, 8.99, 6.116], [8.789, 9.234, 12.628], [2.26, 10.498, 5.59], [3.273, 1.061, 10.665], [4.19, 7.248, 8.386], [8.236, 1.189, 9.292], [9.948, 6.637, 5.823], [6.011, 10.142, 7.757], [7.526, 5.428, 6.128], [3.862, 7.307, 9.961], [5.747, 3.474, 6.53], [4.484, 1.75, 12.937], [4.978, 2.168, 7.07], [6.937, 9.196, 20.466], [10.286, 3.914, 12.178], [4.911, 2.234, 8.713], [9.001, 5.64, 6.677], [6.727, 7.617, 12.574], [5.216, 6.1, 6.49], [1.629, 1.094, 8.014], [0.346, 2.385, 12.007], [0.963, 3.523, 8.177], [5.248, 8.277, 12.488], [9.484, 7.053, 9.47], [5.728, 0.775, 12.451], [3.178, 2.062, 11.963], [8.256, 7.758, 12.063], [4.78, 8.215, 10.932], [4.638, 5.061, 12.938], [3.978, 5.8, 10.462], [6.573, 4.87, 8.583], [2.074, 9.091, 7.668], [7.266, 0.97, 12.937], [5.801, 0.9, 10.84], [9.839, 1.304, 12.692], [1.768, 2.03, 12.744], [8.62, 0.337, 12.252], [6.244, 4.941, 6.976], [4.938, 7.596, 7.018], [1.471, 7.997, 8.663], [6.199, 8.6, 7.29], [1.042, 6.544, 6.139], [1.518, 5.007, 5.855], [0.704, 3.779, 6.575], [10.481, 6.223, 21.455], [1.518, 2.274, 18.007], [6.891, 6.021, 23.724], [10.391, 3.498, 23.534], [6.918, 0.632, 21.318], [8.64, 4.906, 24.016], [8.636, 8.785, 25.47], [8.214, 4.979, 15.044], [6.89, 3.497, 23.532], [8.711, 4.066, 17.594], [3.39, 6.021, 23.725], [6.493, 5.755, 17.055], [5.14, 4.907, 24.016], [1.639, -0.342, 24.002], [8.643, 6.346, 25.536], [1.738, 7.427, 21.215], [10.389, 0.778, 23.716], [8.738, 5.082, 21.681], [10.71, 5.071, 19.81], [3.5, 4.597, 19.914], [5.067, 5.072, 21.963], [5.138, 8.786, 25.474], [5.14, 6.346, 25.539], [10.56, 0.115, 19.865], [6.887, 8.749, 23.52], [5.138, 3.532, 25.485], [10.39, 6.024, 23.714], [5.138, 1.09, 25.53], [10.39, 8.752, 23.518], [6.891, 7.496, 25.106], [6.342, 3.64, 21.479], [5.221, 2.065, 21.61], [3.39, 8.747, 23.52], [8.797, 4.205, 19.616], [10.528, 1.298, 21.452], [1.913, 2.287, 21.128], [10.213, 2.621, 19.813], [1.639, 4.906, 24.015], [10.39, 7.494, 25.101], [1.641, 3.532, 25.487], [1.639, 1.09, 25.533], [1.575, 7.428, 18.447], [3.39, 7.495, 25.107], [3.389, 0.773, 23.714], [4.202, 7.611, 13.511], [3.418, 0.87, 21.289], [10.39, 2.24, 25.114], [6.889, 2.239, 25.112], [10.009, 0.241, 16.256], [8.239, 8.064, 19.183], [8.638, 3.532, 25.488], [6.056, 1.458, 16.51], [3.388, 3.497, 23.531], [1.594, -0.092, 21.843], [4.603, 9.996, 17.729], [5.138, -0.343, 24.0], [1.635, 6.345, 25.536], [6.889, 0.774, 23.718], [10.49, 1.065, 18.064], [1.694, 3.63, 19.525], [8.639, 1.09, 25.534], [3.33, 6.025, 21.369], [1.643, 5.032, 21.928], [8.775, 0.206, 21.916], [3.427, 9.473, 20.166], [1.638, 8.785, 25.472], [5.227, 5.526, 18.67], [8.639, -0.34, 24.001], [7.876, 2.479, 20.898], [3.991, 7.013, 19.632], [1.158, 8.817, 19.873], [3.39, 2.239, 25.11], [0.897, 8.147, 15.918], [4.703, 3.934, 17.41], [3.466, 1.487, 16.236], [2.975, 6.522, 15.937], [8.544, 6.203, 18.889], [3.292, 0.603, 17.803], [1.527, 6.333, 17.028], [6.204, 0.941, 19.385], [9.1, 6.447, 12.583], [10.42, 5.797, 16.568], [2.072, 4.852, 17.809], [3.652, 1.514, 19.314], [5.088, 8.477, 20.414], [5.911, 3.436, 14.91], [9.829, 8.861, 16.335], [7.458, 9.477, 17.634], [5.116, -0.358, 21.811], [3.353, 5.977, 14.031], [6.582, 4.482, 19.646], [4.968, 7.574, 21.847], [9.817, 7.947, 20.564], [1.852, 5.948, 13.191], [4.552, 3.114, 15.83], [1.766, 10.153, 18.027], [8.252, 5.57, 16.598], [8.494, 7.484, 16.239], [8.462, 1.518, 18.053], [3.321, 4.079, 15.019], [6.924, 0.674, 17.792], [9.94, 8.863, 18.206], [6.199, 7.392, 19.187]]}, "run_times": ["melt and quench of 2 cells with the learned potential PET-MAD, 64 runs (175 atoms): 2,414 to 6,155 s each on 4 vCPUs (AMD EPYC, Intel Xeon).", "r²SCAN relaxation, 128 runs (175 atoms): 132 to 1,248 s each on 16 vCPUs (AMD EPYC, Intel Xeon).", "HSE06 single point, 4 runs (175 atoms): 655 to 1,782 s each on 16 vCPUs (AMD EPYC, Intel Xeon)."]}